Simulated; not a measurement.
{"material": "amorphous Nd₀.₈B₀.₂O₁.₂₉N₀.₁₄ on Ge", "family": "amorphous insulators on silicon, germanium and other cubic channels", "design": {"channel": "Ge", "host": "Nd", "guest": "B", "share": 0.2, "nitrogen": 0.1}, "what": "band alignment of amorphous Nd₀.₈B₀.₂O₁.₂₉N₀.₁₄ and Ge(001), as the mean of 10 stacks", "method": "A stack is periodic, with two abrupt interfaces on Ge(001), and has no native oxide, interlayer, hydrogen or fixed charge. The insulator has just enough extra anions to take the electrons of the faces' cut bonds. The insulator was melted and quenched between the faces by the learned potential PET-MAD, with every mass set to 25 u, under restraints that keep the channel whole, its back bonds free of anions, the anions apart and the film unpolarised. Then r²SCAN relaxed it for up to about eight steps at one k-point, with the channel's inner planes held, and lined up the two sides by the potentials at their atoms. The insulator's edges are medians over 6 cells of the glass alone, which PET-MAD quenched and r²SCAN relaxed. They are from PBE0 with 1/ε∞ of exact exchange, in one snapshot of PET-MAD's zero-point and 300 K vibrations. The channel's edges are HSE06's at r²SCAN's lattice, with the valence edge raised as spin–orbit coupling raises r²SCAN's. The code is our DFT code, but for the channel's lattice and spin–orbit shift and the glass's ε∞, which are VASP's. The optical permittivity is from r²SCAN in VASP.", "check_against_measurements": {"summary": "This method failed its check, against internal photoemission from one group on 12 channels and photoemission from seven groups on silicon. Between channels, a change in the insulator's conduction edge over the channel's valence edge was 0.68 eV off (root mean square), where 0.5 was allowed and predicting no change gives 0.70. A change of insulator was 0.69 eV off for electrons, against 0.64, and 0.87 for holes, against 0.92. Without silica, both were about twice as far off as predicting no change. Against internal photoemission, the conduction edges of insulators other than silica lay 0.5 eV too low on silicon, on average, and 0.5 eV too high on germanium. Barriers for holes were 0.7 eV too high on average, and Al₂O₃'s and HfO₂'s on silicon 0.9 to 2.3 eV too high. Nine of the alloy channels weren't compared, SiGe among them. The channel's gap, which the barrier for electrons subtracts, is unchecked, as are the density, the permittivity and the bonds.", "properties": {}}, "known_limit": "Where our DFT code holds a lanthanide's 4f shell in the core, it uses pslibrary's PAW files with an added f projector. That projector was set by agreement with VASP, so a repeat in VASP isn't wholly independent.", "caveats": ["The potential feels no long-range field, and it sets where the ions near the interface end up, and so the interface's dipole. Melting eight pairs again in r²SCAN moved their mean barriers by up to 0.7 eV, and the standard errors leave that out.", "A stack has a gap if r²SCAN gives it over 0.3 eV at its one k-point. The others are averaged in, and the mean is unsound if they are the majority.", "The learned potential treated Nd as La. DFT has Nd with its 4f shell in the core, so the edges leave out any 4f levels.", "By our own rule, a cell is partly crystallised if its cations' strongest Bragg peak is over half a perfect crystal's. Glassy ones have 0.15 to 0.4 of it, and some lie between.", "The hybrid's gaps of these glasses can miss those of real films by about 2 eV either way. Silica's is 9.9 eV against a measured 8.9 (Afanas'ev and Stesmans, 2000)."], "percent_of_stacks_with_a_gap": 40.0, "channel_gap_ev": 0.618, "values": {"electron_barrier_ev": null, "hole_barrier_ev": null, "insulator_gap_ev": 4.667, "density_g_cm3": 6.182, "optical_permittivity": 4.101}, "standard_errors_of_sampling": {"electron_barrier_ev": 0.161, "hole_barrier_ev": 0.191, "insulator_gap_ev": 0.121, "density_g_cm3": 0.026, "optical_permittivity": 0.024}, "standard_deviation_between_stacks_ev": 0.462, "with_the_glass_edges_from": {"r2scan": {"electron_barrier_ev": null, "hole_barrier_ev": null}, "hse06": {"electron_barrier_ev": null, "hole_barrier_ev": null}, "dielectric_dependent_pbe0_at_rest": {"electron_barrier_ev": null, "hole_barrier_ev": null}}, "partly_crystallised_but_counted_with_the_rest": {"stacks": "0 of 10", "cells_of_the_glass": "0 of 6"}, "definitions": "The barrier for holes is the channel's valence edge less the insulator's, and that for electrons is the insulator's conduction edge less the channel's. By our own rule, the glass's valence edge passes over one filled level for every 20 anions, which in oxides usually puts it 0.2 to 0.7 eV under the highest, and with nitrogen can put it further. Its conduction edge passes over up to as many empty levels that are spread over fewer than ten atoms.", "notes_on_the_results": {"why_null": "Most of this design's stacks have no gap, so charge can cross their interfaces and pin the line-up. The mean barriers are left null, as are those of each stack with no gap."}, "run_times": ["r²SCAN and HSE06 on the channel's crystal in our DFT code (8 atoms): 44 s on 16 vCPUs (Intel Xeon).", "melt, quench and vibrations of the glass with PET-MAD, 6 runs (97 atoms): 2,103 to 2,164 s each on 4 vCPUs (AMD EPYC).", "r²SCAN relaxation of the glass in our DFT code, 6 runs (97 atoms): 288 to 795 s each on 16 vCPUs (AMD EPYC).", "levels of the glass in our DFT code, once with HSE06 and twice with dielectric-dependent PBE0, 6 runs (97 atoms): 206 to 403 s each on 16 vCPUs (AMD EPYC, Intel Xeon).", "melt and quench of the insulator on the channel with PET-MAD, 10 runs (225 atoms): 506 to 1,384 s each on 16 vCPUs (AMD EPYC, Intel Xeon).", "r²SCAN relaxation of the stack in our DFT code, 10 runs (225 atoms): 424 to 738 s each on 16 vCPUs (AMD EPYC)."]}